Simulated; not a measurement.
{"fragment": "Zn(C2H5)2", "formula": "ZnC4H10", "covered_by": "N(CH3)2*, 4 in the cell, or 3.6 a nm²", "face": "Mo(110)", "about": "Part of a network of reactions for the thermal atomic layer deposition of Mo on itself. The slab was cut from the crystal at rev-vdW-DF2's lattice (a = 3.149 Å), and is 6.7 Å thick, with its lowest 50% of atoms held. In rev-vdW-DF2's tests of this slab with Cl, CO and an adatom, a finer k-mesh than the energies' moved an energy of adsorption by up to 0.03 eV (1.5%), a wider cell (where the site was the same) by 0.02 eV (0.8%), and more held layers by 0.02 eV (0.9%), where the percentages are of those energies' mean size. ", "method": "Plane-wave PAW DFT in our DFT code. rev-vdW-DF2 made the structures and vibrations, from starts that learned potentials proposed, and r²SCAN+rVV10, optB88-vdW and RPBE are single points on those structures. optB88-vdW is close kin to rev-vdW-DF2, so their agreement shows little. RPBE has no dispersion, so it binds large fragments too weakly, to the slab and to each other. A star marks what is adsorbed. Energies are electronic, with no zero-point energy unless they say so. PET-MAD ran with D3 dispersion. The slab is Mo64, with its lowest 32 atoms held, in a cell of 1.12 nm² by 27.5 Å, with a dipole correction. Its k-mesh is 2×2 shifted for structures and 3×3 for energies, which are extrapolated from a Gaussian smearing of 0.2 eV. Each energy had a search for lower electronic states. rev-vdW-DF2's also tested for a magnet, and the other methods have spin only where it found one. In a bond or a structure the slab's atoms are marked (s) and the layer's (l), and z is from the slab's highest atom under the layer alone. Atoms count as bonded within 1.22 times the sum of their covalent radii plus 0.1 Å, and hollows of different stacking aren't told apart. Wavenumbers are with the slab held still, so by the reduced mass the stretch of a bond to one of its atoms is too low, by up to about half where that atom is much the lighter. The layer is held still too, so the stretch of a heavy atom's bond to one of its light atoms can be several times too low. The layer's copies are spectators, and whatever the equation names is added to them. Every structure has that same count, which stay whole on the slab but are arranged anew, and its energy is taken against the layer alone, as its own search arranged it, which needn't be the lowest way. What is added can squeeze the spectators into the rest of a small cell, which can cost more than on a wide face at this coverage. Only a metal atom that is added, bare or in a complex, may bond to spectators, and not if one of its ligands is their like. Any other bond to one counts as another species, and so as another step. Whether such a layer would form, or last at a process's temperature, isn't tested here.", "the_layer_alone_in_rev-vdW-DF2": {"copies_by_their_bonds": {"N to 2 Mo": 4}}, "known_errors": ["Against 9 binding energies of H, O and small molecules on Ru, Rh and Ir, derived from measurements, the mean absolute error was 0.33 eV (29% of the mean size) in rev-vdW-DF2, 0.49 (43%) in r²SCAN+rVV10, 0.33 (29%) in optB88-vdW and 0.29 (25%) in RPBE. In rev-vdW-DF2, all of them were too strong. RPBE's error is mostly that of NH₃ and two alkanes, which it binds too weakly or not at all. In rev-vdW-DF2, 7 differences between them of over 0.2 eV (0.61 on average) were 25% off, and 100% had the right sign. So rev-vdW-DF2 missed our pass mark (0.2 eV and 25%, with differences under 50% off and 85% right in sign). Trends between faces are barely tested. No measured case had a halogen, a precursor or a large ligand, or was on Mo or a compound.", "In all 26 whole reactions that were checked against tabulated enthalpies (of metal halides, carbonyls and RuO₄), all four methods put the way from the gaseous precursor to the film too far uphill, by a mean 1.6 to 1.9 eV a molecule (47% to 57% of the mean size). Their spread doesn't show this error, and how it's shared among the steps is unknown.", "That check is of clean faces. Among spectators only two values were checked, water's binding among O on Ru and CO's barrier to burning among O on Rh (with 0.44 of a layer, against the measured 0.5), and the mean absolute error was 0.18 eV (20% of the mean size) in rev-vdW-DF2, 0.33 (37%) in r²SCAN+rVV10, 0.18 (21%) in optB88-vdW and 0.27 (30%) in RPBE. These are too few for a pass.", "A lower arrangement may exist. A fragment that is no step's reactant has seldom had such a start.", "Of 161 random states and tops on covered faces, a search twice as long from another seed found one lower by over 0.1 eV for 29 (18%), by 1.12 eV at most, and only a higher one for 25. It found one for 1 of the 2 that had none.", "In 14 random cases with no spin in the narrower cells, VASP's r²SCAN+rVV10 gave the saddles' heights over their two ends within 0.008 eV of this program's on average (1.0% of their mean size), and 0.04 eV at worst."], "search": "The learned potential PET-MAD relaxed 56 starts, and then 32 changes to the lowest. The starts brought the free molecule down onto the layer or into a hole in it, or took its poses from the clean face, so a lower form may lie behind a barrier. Some were set aside, as it broke up (2 starts). Another learned potential relaxed the lowest again. DFT relaxed 6 of the proposed structures.", "reaction": "Zn(C2H5)2(g) → Zn(C2H5)2*", "its_energy_eV": {"covered": {"rev-vdW-DF2": -0.48, "r²SCAN+rVV10": -0.83, "optB88-vdW": -0.58, "RPBE": 1.6, "range": "2.43 eV, 279% of their mean size (0.35 eV without RPBE)", "signs": "differ, but only by RPBE's"}, "clean": {"rev-vdW-DF2": -1.69, "r²SCAN+rVV10": -2.01, "optB88-vdW": -1.71, "RPBE": -0.44}}, "rise_from_the_clean_face_eV": {"rev-vdW-DF2": 1.21, "r²SCAN+rVV10": 1.18, "optB88-vdW": 1.13, "RPBE": 2.04, "range": "0.91 eV, 65% of their mean size (0.08 eV without RPBE)", "signs": "agree"}, "entrance": "PET-MAD pressed the molecule through the layer onto the slab and lifted it off in several ways, and DFT relaxed only the highest point of the lowest one or two, with the height of its centre held and springs that keep its bonds from stretching far, which can raise it. A point whose layer then moved by over 0.8 Å is passed over, so the easiest way in may be lower. It lay 5.2 Å from the slab, and at -0.16 eV against the free molecule in rev-vdW-DF2. So no clear barrier over the gas was seen, but the potential may hide one further in.", "in_rev-vdW-DF2": {"bonded": "Zn to 4 Mo; C to 1 Mo", "bonded_on_the_clean_face": "Zn to 4 Mo; C to 1 Mo; H to 1 Mo", "bonds_to_the_slab_Å": {"Zn1–Mo(s)": [2.63, 2.63, 3.06, 3.19], "C9–Mo(s)": [2.49]}, "own_bonds_Å": {"Zn1–C2": 2.0, "C2–C5": 1.53, "Zn1–C9": 2.1, "C9–C12": 1.53}, "bader_charge_e": -0.48, "bader_charges_e": {"Zn1": 0.34, "C2": -0.25, "C5": 0.03, "C9": -0.37, "C12": 0.03}, "work_function_eV": {"the_layer_alone": 3.21, "with_it": 3.51}, "wavenumbers_cm-1": "44 51 81 100 115 127 150 183 197 218 233 240 264 382 471 525 605 885 891 915 930 967 978 1109 1129 1180 1201 1324 1345 1350 1408 1434 1441 1445 1450 2582 2884 2885 2911 2946 2948 2968 2972 2991 3004", "to_the_nearest_spectators_Å": ["H4–H(l) 2.04", "H13–H(l) 2.30", "C9–H(l) 2.52"], "structure_Å": "Zn1 0.00 0.00 2.06; C2 0.60 0.97 3.71; H3 -0.28 0.98 4.38; H4 0.83 2.02 3.48; C5 1.79 0.28 4.39; H6 1.54 -0.74 4.73; H7 2.65 0.18 3.70; H8 2.15 0.83 5.28; C9 -1.50 -1.39 2.55; H10 -2.05 -2.14 1.91; H11 -2.27 -0.68 2.87; C12 -0.93 -2.13 3.77; H13 0.01 -2.66 3.54; H14 -1.64 -2.89 4.17; H15 -0.72 -1.43 4.58; Mo(s) -1.09 -1.36 0.09; Mo(s) -1.98 1.21 -0.13; Mo(s) 1.70 -1.35 -0.09; Mo(s) 0.76 1.24 -0.12; H(l) 2.71 2.78 3.32; H(l) 2.14 -3.34 2.99; H(l) -3.80 -2.25 3.10"}, "doubts": ["Some of these results are doubtful; see the notes after them."], "notes_on_the_results": {"doubts": ["In rev-vdW-DF2 4 of 6 starts of Zn(C2H5)2* didn't stay as they were. The lowest of those became Zn(C2H5)* + C2H5*, 0.74 eV below the given state, which may be short-lived.", "In rev-vdW-DF2 1 of 5 starts of Zn(C2H5)2* on the clean face didn't stay as they were. The lowest of those became Zn(C2H5)* + C2H5*, 0.85 eV below the given state, which may be short-lived.", "On PET-MAD 19 of 112 starts of Zn(C2H5)2* on the clean face broke up, so it may split as it lands. Its state is only the lowest that stayed whole."]}, "run_times": ["a search for a fragment's layers with the learned potential PET-MAD (136 atoms): 2,316 s on 16 vCPUs (AMD EPYC).", "anneals by molecular dynamics, and relaxations with a learned potential, and not DFT (100 atoms): 126 s on one shared H100.", "relaxations with a learned potential, and not DFT, 2 runs (100 to 115 atoms): 2 to 3 s each on one shared H100.", "rev-vdW-DF2 relaxation of a slab in our DFT code, 11 runs (100 to 115 atoms): 68 to 966 s each on 16 vCPUs (AMD EPYC, Intel Xeon).", "rev-vdW-DF2 single point on a slab in our DFT code, with a search for lower electronic states, 8 runs (100 to 115 atoms): 50 to 1,084 s each on 16 vCPUs (AMD EPYC, Intel Xeon).", "a search for a fragment's poses with the learned potential PET-MAD (79 atoms): 769 s on 16 vCPUs (AMD EPYC).", "a search for a fragment's poses among spectators with the learned potential PET-MAD (115 atoms): 979 s on 16 vCPUs (AMD EPYC).", "r²SCAN+rVV10 single point on a slab in our DFT code, with a search for lower electronic states, 4 runs (100 to 115 atoms): 184 to 545 s each on 16 vCPUs (AMD EPYC, Intel Xeon).", "optB88-vdW single point on a slab in our DFT code, with a search for lower electronic states, 4 runs (100 to 115 atoms): 86 to 199 s each on 16 vCPUs (AMD EPYC, Intel Xeon).", "RPBE single point on a slab in our DFT code, with a search for lower electronic states, 4 runs (100 to 115 atoms): 51 to 136 s each on 16 vCPUs (AMD EPYC, Intel Xeon).", "rev-vdW-DF2 force constants of an adsorbate by finite differences in our DFT code, 3 runs (115 atoms): 531 to 1,178 s each on 16 vCPUs (AMD EPYC, Intel Xeon).", "rev-vdW-DF2 relaxation with a molecule's height held in our DFT code, with the learned potential PET-MAD choosing the steps, 2 runs (115 atoms): 142 to 222 s each on 16 vCPUs (AMD EPYC)."]}